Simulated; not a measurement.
{"formula": "Ba2YGaS5", "space_group": "Cmc2_1", "property": "second-order optical susceptibility", "method": {"name": "r²SCAN perturbation theory to third order, for the electrons at low frequency with the ions held, on the structure from r²SCAN+rVV10", "program": "The DFT code, with our own scripts for the figures over directions", "known_error": "In our tests on 17 crystals with gaps over 1.5 eV in r²SCAN, a main entry was typically 15% from the one measured with infrared light and at worst 3 times it, in NaNO₂, and small entries were far rougher."}, "notes": ["The response has local fields but no excitons, and keeps r²SCAN's own gap, which is about 2.0 eV on its k-mesh, though a mesh can miss the band edges.", "d is half of χ⁽²⁾, in Voigt's notation with x, y and z along a, b and c. Symmetry, and Kleinman's at low frequency, gives the entries that aren't listed, and all change sign in the inverted crystal.", "A powder's d is Kurtz and Perry's root mean square over orientations, which ignores phase matching. The largest d is a size, without its sign.", "The remaining notes are on the crystal's structure and ground state.", "The gap in r²SCAN+rVV10 is typically 20 to 30% too narrow, by our tests."], "caution": "The crystal's structure or ground state is in some doubt; see the notes after the results.", "structure": {"cell": {"a": 4.029, "b": 18.018, "c": 12.892}, "sites": [["Ba", "4a", 0, 0.1187, 0], ["Ba", "4a", 0, 0.1297, 0.3578], ["Y", "4a", 0, 0.2034, 0.6577], ["Ga", "4a", 0, 0.4435, 0.2584], ["S", "4a", 0, 0.0424, 0.6608], ["S", "4a", 0, 0.2967, 0.0191], ["S", "4a", 0, 0.3185, 0.3067], ["S", "4a", 0, 0.3482, 0.6766], ["S", "4a", 0, 0.4978, 0.9095]], "relaxed_in": "r²SCAN+rVV10", "starting_structure": "a calculated one from the Alexandria database"}, "values": {"powder_d_pm_per_V": 4.78, "largest_d_with_pump_and_harmonic_polarised_alike_pm_per_V": 6.44, "light_polarised_for_that_d": "at θ = 48° from z and φ = 90° from x", "d_pm_per_V": {"d31": -5.93, "d32": 4.84, "d33": 3.59}, "refractive_indices_for_light_polarised": {"along a": 2.328, "along b": 2.23, "along c": 2.226}, "miller_ratio_pm_per_V": 0.069}, "ground_state": {"method": "r²SCAN+rVV10", "program": "dft", "energy_above_hull_meV_per_atom": 21, "magnetic_order": "none"}, "notes_on_the_results": {"notes": ["Miller's ratio is the powder's d over the cube of the mean linear susceptibility. The run bounds its own numerical error at 0.01 pm/V in an entry of d.", "The remaining notes are on the crystal's structure and ground state.", "The crystal lies 21 meV per atom above another structure of this formula, one built by analogy with a form of Ba₂YGaSe₅, in space group P-1."]}, "run_times": {"this_property": ["r²SCAN DFPT Raman tensors and χ⁽²⁾ with their ground state (18 atoms, 20 k-points, 160-point k-mesh for the density and further k-points of its own for the field's response): 6.0 min on 16 vCPUs (Intel Xeon)."]}}